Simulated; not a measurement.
{"formula": "Ag2SiSe3", "space_group": "P2_1/c", "property": "band gap under pressure", "method": {"name": "r²SCAN, from cells of slightly less and more volume with the shape and atoms relaxed, at 0 K", "program": "dft", "known_error": "In our tests of r²SCAN on nine mostly stiff crystals without moments, the gap's dE/d ln V was on average 1.0 eV from the measured one and its dE/dP 7 meV per GPa, though a soft crystal's error per GPa can be many times that."}, "notes": ["The remaining notes are on the crystal's structure and ground state.", "r²SCAN puts Cu's and Ag's filled d levels too high, so such a compound's gap is typically 0.6 to 1.1 eV too narrow, and can close."], "structure": {"cell": {"a": 6.865, "b": 6.967, "c": 13.838, "beta": 117.86}, "sites": [["Ag", "4e", 0.013, 0.1344, 0.3654], ["Ag", "4e", 0.266, 0.5412, 0.7605], ["Si", "4e", 0.341, 0.6551, 0.4993], ["Se", "4e", 0.0387, 0.7473, 0.8476], ["Se", "4e", 0.3448, 0.1772, 0.0239], ["Se", "4e", 0.3874, 0.6964, 0.1523]], "relaxed_in": "r²SCAN", "starting_structure": "a guess, made by putting other elements into another crystal's structure, and relaxing or resizing it with learned potentials"}, "values": {"gap_slope_with_pressure_meV_per_GPa": 42.9, "gap_slope_with_log_volume_eV": -1.53, "least_direct_gap_slope_with_log_volume_eV": -1.26, "hydrostatic_bulk_modulus_GPa": 35.6}, "ground_state": {"method": "r²SCAN", "program": "dft", "energy_above_hull_meV_per_atom": 18, "band_gap_eV": 1.14, "magnetic_order": "none"}, "notes_on_the_results": {"notes": ["With 2% less and more volume (steps of 0.02 in ln V), and the shape and atoms relaxed, the pressure changes by +0.76 and −0.67 GPa, which is a bulk modulus of 35.6 GPa. Each 1% of volume changes a by 0.36%, b by 0.27% and c by 0.44%, and the angles too.", "The r²SCAN gap changes by +32 meV when squeezed and by −29 meV when stretched, so dE/d ln V is −1.53 eV and dE/dP is 42.9 meV per GPa.", "The least direct gap changes by +25 meV when squeezed and by −25 meV when stretched, so its dE/d ln V is −1.26 eV and its dE/dP is 35.4 meV per GPa.", "The remaining notes are on the crystal's structure and ground state.", "An estimate puts this formula's other structure higher. It rests on a stored DFT result in the DFT code's r²SCAN+rVV10, shifted by a fit to the scale of the DFT code's r²SCAN. Only the shift depends on a structure that a learned potential relaxed."]}, "run_times": {"this_property": ["r²SCAN relaxation in a fixed cell, 7 runs (24 atoms, 64 k-points): from 42 s (3 steps) to 78 s (5 steps) on 16 vCPUs (AMD EPYC), summing to 6.8 min.", "r²SCAN single point with band energies, 3 runs (24 atoms, 18 k-points, bands at 38 k-points): 20 s each on 16 vCPUs (AMD EPYC), summing to 60 s.", "Together these used 2.1 vCPU-hours."]}}